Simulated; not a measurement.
{"formula": "SrBiSe2F", "space_group": "P4/nmm", "property": "electric field gradients and quadrupole couplings", "method": {"name": "r²SCAN+rVV10", "program": "dft", "known_error": "In our tests on 74 crystals, 83 quadrupole couplings of various elements lay typically 10% from the measured ones, and within 25% four times in five, though small ones can be far off."}, "notes": ["The gradients are for atoms at rest. Vzz is the tensor's principal value of largest size. A coupling is the size of eQVzz/h, for the isotope's tabulated quadrupole moment Q (Stone, IAEA, INDC(NDS)-0833, 2021, and for Bi arXiv:2503.19488). A site's number counts its element's sites in the structure's order. The gradients are calculated with harder PAW data than usual, which can change the gradients at elements other than Bi by about a tenth.", "Spin–orbit coupling is left out, which can move the gradients at and beside Bi. In our tests it moved some heavy elements' by next to nothing, and Bi's in Bi₂Se₃ by over half.", "The remaining notes are on the crystal's structure and ground state.", "The ground state's two gaps alone don't show whether spin–orbit coupling has inverted the bands.", "Without spin–orbit coupling, the gap in r²SCAN+rVV10 of a compound of Pb, Bi or Po can be far wider than the real one, as it is in PbTe and Bi₂Te₃.", "With spin–orbit coupling a gap in r²SCAN+rVV10 is usually too narrow, unless the bands are inverted, so it needn't be nearer the real one than the gap without."], "structure": {"origin_choice": 2, "cell": {"a": 4.143, "c": 14.498}, "sites": [["Sr", "2c", 0.25, 0.25, 0.0959], ["Bi", "2c", 0.25, 0.25, 0.6334], ["Se", "2c", 0.25, 0.25, 0.396], ["Se", "2c", 0.25, 0.25, 0.8141], ["F", "2a", 0.75, 0.25, 0]], "relaxed_in": "r²SCAN+rVV10", "starting_structure": "a calculated one, made by putting other elements into a structure from the Materials Project or the Crystallography Open Database and relaxing it with the learned potential PET-OMat"}, "values": {"sites": {"Sr": {"Vzz_1e21_V_per_m2": 3.8, "asymmetry": 0.0, "isotope": "87Sr", "quadrupole_coupling_size_MHz": 28.0, "highest_NQR_line_MHz": 4.67}, "Bi": {"Vzz_1e21_V_per_m2": -47.0, "asymmetry": 0.0, "Vzz_axis": "along c (towards a neighbouring Se)", "isotope": "209Bi", "quadrupole_coupling_size_MHz": 479, "highest_NQR_line_MHz": 79.9}, "Se1": {"Vzz_1e21_V_per_m2": -25.7, "asymmetry": 0.0}, "Se2": {"Vzz_1e21_V_per_m2": 27.3, "asymmetry": 0.0}, "F": {"Vzz_1e21_V_per_m2": 0.168, "asymmetry": 0.0}}}, "ground_state": {"method": "r²SCAN+rVV10", "program": "dft", "energy_above_hull_meV_per_atom": 7, "magnetic_order": "none"}, "notes_on_the_results": {"notes": ["By Löwdin's projections, Bi's p orbital along the axis of Vzz holds 0.83 electrons, and the two across it 0.74 each on average. These counts move charge from anions to cations, so they compare only between sites with like neighbours, and to about 0.03 electron. In our tests an imbalance of under 0.2 electron followed the gradient poorly."]}, "run_times": {"this_property": ["r²SCAN+rVV10 single point with electric field gradients (10 atoms, 243 k-points, 800 eV cutoff): 51 s on 4 vCPUs (AMD EPYC).", "r²SCAN+rVV10 single point (10 atoms, 243 k-points): 22 s on 4 vCPUs (AMD EPYC).", "Together these used 4.9 vCPU-minutes."]}}